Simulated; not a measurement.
{"formula": "C15H16O4", "space_group": "P2_1", "property": "refractive index and optical absorption", "method": {"name": "r²SCAN+rVV10 by independent particles, moved to HSE06's gap, without excitons, local fields, phonons or spin–orbit coupling", "program": "dft", "known_error": "In our tests on three crystals of molecules or rare-gas atoms the refractive index was 6 to 9% too high, partly because their relaxed cells are denser than the measured ones."}, "notes": ["The onsets rest on HSE06's gap, which is too narrow in such crystals, and leave out excitons, which lower a real edge and so take back much of that error, or reverse it. In our two tests, that gap lay 0.3 and 0.4 eV above the measured edge of absorption.", "Coordinates of k are in the reciprocal axes of the conventional cell.", "The remaining notes are on the crystal's structure and ground state.", "In a crystal of molecules, the gap in r²SCAN+rVV10 was typically 35 to 45% narrower than by G₀W₀ in our tests."], "structure": {"cell": {"a": 4.849, "b": 8.444, "c": 15.434, "beta": 93.68}, "sites": [["C", "2a", 0.013, -0.004, 0.3684], ["C", "2a", 0.0171, 0.3282, 0.1515], ["C", "2a", 0.0305, 1, 0.8253], ["C", "2a", 0.0803, 0.5126, 0.5484], ["C", "2a", 0.0821, 0.117, 0.8953], ["C", "2a", 0.1084, 0.2537, 0.2947], ["C", "2a", 0.1049, 0.3793, 0.686], ["C", "2a", 0.2304, 0.1045, 0.3371], ["C", "2a", 0.2601, 0.426, 0.182], ["C", "2a", 0.2878, 0.4148, 0.5205], ["C", "2a", 0.3134, 0.2819, 0.6586], ["C", "2a", 0.3319, 0.3702, 0.2713], ["C", "2a", 0.3671, 0.3373, 0.9388], ["C", "2a", 0.405, 0.2992, 0.5756], ["C", "2a", 0.4578, 0.9541, 0.1068], ["H", "2a", 0.0276, 0.8124, 0.6609], ["H", "2a", 0.0189, 0.7861, 0.9146], ["H", "2a", -0.0114, 0.6025, 0.5052], ["H", "2a", 0.0338, 0.366, 0.7508], ["H", "2a", 0.1332, 0.0208, 0.7661], ["H", "2a", 0.18, 0.3919, 0.9604], ["H", "2a", 0.3556, 0.0441, 0.2909], ["H", "2a", 0.2815, 0.8953, 0.1335], ["H", "2a", 0.3702, 0.1436, 0.3912], ["H", "2a", 0.362, 0.4291, 0.4562], ["H", "2a", 0.4107, 0.4743, 0.1407], ["H", "2a", 0.406, 0.1932, 0.702], ["H", "2a", 0.3771, 0.0431, 0.0607], ["H", "2a", 0.4213, 0.5136, 0.8408], ["H", "2a", 0.4806, 0.2817, 0.9943], ["H", "2a", 0.4313, 0.7242, 0.4459], ["O", "2a", 0.0433, 0.6254, 0.0391], ["O", "2a", 0.0473, 0.7178, 0.7854], ["O", "2a", 0.2899, 0.2129, 0.8767], ["O", "2a", 0.4694, 0.9068, 0.6814]], "relaxed_in": "r²SCAN+rVV10", "starting_structure": "a measured one from the Crystallography Open Database"}, "values": {"refractive_index_at_long_wavelengths": 1.68, "electronic_permittivity": 2.82, "refractive_index_at_589_nm": 1.71, "refractive_index_at_589_nm_by_polarisation": {"at 26° from a": 1.68, "along b": 1.7, "at 22° from c": 1.74}, "birefringence_at_long_wavelengths": 0.054, "birefringence_at_589_nm": 0.059, "abbe_number": 31, "onset_of_direct_absorption_at_1_per_μm_eV": 4.23, "onset_above_band_gap_eV": 0.01, "onset_of_direct_absorption_at_10_per_μm_eV": 5.37, "direct_absorption_at_589_nm_per_μm": 0, "efficiency_of_an_ideal_solar_cell_0.5_μm_thick_by_direct_absorption_percent": 0.0}, "ground_state": {"method": "r²SCAN+rVV10", "program": "dft", "energy_above_hull_meV_per_atom": 217, "magnetic_order": "none"}, "notes_on_the_results": {"notes": ["Every transition is moved up by 0.86 eV, which makes the least direct gap 4.22 eV, as in HSE06. That is also its band gap.", "The transition across r²SCAN+rVV10's least direct gap, at the zone-boundary point k = (0.5, 0, −0.5), is weak: its Kane energy 2|p|²/m is 0.02 eV, as a mean over polarisations. The first transition at that point whose mean Kane energy is 1 eV or more lies 1.01 eV higher.", "Some polarisation reaches 1 per μm at 4.22 eV, and at 4.78 eV all of them do, a spread of 0.56 eV. The first polarisation lies at 24° from a and the last at 29° from a, 52° apart. In between, the strongest absorption falls back to 1.7 per μm, at 4.52 eV.", "Up to 11 eV, the mean ε₂, smoothed by 0.1 eV, has 5 peaks, of which the lowest in energy and the most prominent are 0.47 at 4.9 eV, 3.9 at 6.0 eV, 3.8 at 6.6 eV and 1.0 at 7.7 eV.", "The remaining notes are on the crystal's structure and ground state.", "Its volume ends 6% smaller than in the measured structure from which it began. The calculation leaves out thermal and zero-point expansion."]}, "run_times": {"this_property": ["HSE06 single point with band energies (70 atoms, 18 k-points, bands at 9 k-points): 87 s on 32 vCPUs (Intel Xeon).", "r²SCAN+rVV10 single point with independent-particle optics (70 atoms, 30 k-points, 260 bands, k·p interpolation between the k-points): 38 s on 16 vCPUs (AMD EPYC).", "r²SCAN+rVV10 single point with independent-particle optics (70 atoms, 30 k-points, 1 k-point for the optics, 95 empty bands): 52 s on 16 vCPUs (Intel Xeon).", "Together these used 70 vCPU-minutes."]}}